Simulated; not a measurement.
{"formula": "La3GaO6", "space_group": "Cmc2_1", "property": "point defect", "of": {"defect": "Si on Ga's site"}, "method": {"name": "HSE06 supercell at one k-point, with the atoms held where r²SCAN left them after a search in PBEsol, and corrected for its size", "program": "VASP 6.6.1, with our DFT code for the band gap and the permittivities, and pydefect 0.10.1 for the correction", "known_error": "Twenty donors' levels were 0.13 eV from measured ones on average, but the eight deeper than 0.1 eV were 0.3 off and the worst 1.2."}, "notes": ["Charges from +1 to −1 were calculated, in a supercell of 60 atoms whose images lie 9.5 Å apart. There, at one mean-value k-point, away from Γ, VASP relaxed eleven defect structures with PBEsol, and then, with r²SCAN, the best at each charge that the defect held. A relaxation stops, often at its first step in the second functional, once it is predicted to gain under 4 meV more in the first or 8 meV in the second, and that gain is counted. One that runs out of steps may have up to 50 meV left. The size correction (after Kumagai and Oba) uses a static permittivity of 16.4 to 18.5 by axis.", "Only the nearest neighbours are listed, so longer bonds may be left out.", "The remaining notes are on the crystal's structure and ground state.", "The gap in r²SCAN is typically 20 to 30% too narrow, by our tests."], "caution": "Some of these results are doubtful; see the notes after them.", "structure": {"cell": {"a": 9.404, "b": 11.829, "c": 5.684}, "sites": [["La", "4a", 0, 0.1053, 0], ["La", "8b", 0.1937, 0.3929, 0.0375], ["Ga", "4a", 0, 0.3085, 0.5752], ["O", "4a", 0, 0.286, 0.2537], ["O", "4a", 0, 0.4547, 0.6992], ["O", "8b", 0.1516, 0.2402, 0.7365], ["O", "8b", 0.159, 0.0114, 0.2719]], "relaxed_in": "r²SCAN", "starting_structure": "a calculated one from the Materials Project"}, "values": {"host_band_gap_eV": 5.48, "stable_charges": null, "transition_levels": [{"charges": "+1/-1", "above_valence_band_eV": null, "below_conduction_band_eV": null}]}, "ground_state": {"method": "r²SCAN", "program": "our DFT code", "energy_above_hull_meV_per_atom": 0, "magnetic_order": "none"}, "notes_on_the_results": {"notes": ["VASP then ran HSE06 on four of the defect's structures and on the perfect cell, with the atoms held. Those are the states that were stable in r²SCAN or might become so, and the hybrid hasn't tested any other charge. The valence-band top is the perfect cell's highest level, moved by r²SCAN's step from its k-point to the true top, and the gap of 5.5 eV is HSE06's by our DFT code.", "The study in r²SCAN has these doubts. At a charge of −1, but for the move of the conduction-band bottom to HSE06's, electrons are bound hardly more deeply than in the perfect crystal, if at all, and may lie on the host. So that charge isn't counted. Whether a charge more negative than +1 is stable isn't known, since that turns on an energy that this method can't give. The hybrid ran only on its structures, so a level beside a charge of −1 isn't settled here either.", "As the Fermi level rises through the gap, the defect's charge seems to go from +1 to −1. (+1/−1) isn't settled: at a charge of 0, the study in r²SCAN, with self-interaction taken out, traps its electron, and the hybrid binds it less than that study does, and by under 0.6 eV if at all, on a structure from that study. Whatever that state's energy, the charges +1 and −1 cross 4.74 eV above the valence-band top and 0.74 eV below the conduction-band bottom, so the donor level is at least that deep. The charge of −1 may not be stable at all, since the state at a charge of 0 may lie lower.", "Counting from the valence-band top, the study from r²SCAN's energies, in the same gap, has (+1/−1) at 4.64 eV. Not all of that study's levels are settled.", "At a charge of +1, it has 4 O at 1.65 Å, where Ga had 4 O at 1.85 to 1.88 Å. At a charge of −1, it has 4 O at 1.64 Å, where Ga had 4 O at 1.85 to 1.88 Å.", "Much of the conduction-band bottom lies on La, whose 4f levels r²SCAN misplaces, so the defect's levels are less sure than usual.", "These further numbers aren't settled. A state at a charge of 0 isn't counted, since a carrier is bound less than in r²SCAN with its self-interaction taken out. If it is counted, then by HSE06's own states, at +1, 0 and −1, the metastable (+1/0) lies 0.31 eV below the conduction-band bottom.", "HSE06 often makes so wide a gap too narrow, by a few tenths of an eV or, in the widest, by over 2 eV, so levels may lie further from one edge or both than is given, and one just inside the true gap may be missed."]}, "run_times": {"this_property": ["Our DFT code, r²SCAN single point (20 atoms, 32 k-points): 17 s on 4 vCPUs (AMD EPYC).", "Our DFT code, HSE06 single point with band energies (20 atoms, 16 k-points, bands at 1 k-point): 1.8 min on 16 vCPUs (AMD EPYC).", "Our DFT code, r²SCAN single point with band energies (20 atoms, 54 k-points, bands at 4 k-points): 24 s on 4 vCPUs (AMD EPYC).", "Our DFT code, r²SCAN DFPT Γ-point phonons, permittivity and Born charges with their ground state (20 atoms, 32 k-points, further k-points of its own for the field's response): 55 s on 16 vCPUs (AMD EPYC).", "pydefect, finite-size charge corrections, 19 runs: 2 to 3 s each on 4 vCPUs, summing to 44 s.", "Its runs, timed or not, include those on the perfect crystal, and the semilocal search for the defect's structures."]}}